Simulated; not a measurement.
{"formula": "SrPdAg", "space_group": "Cmcm", "property": "optical response and colour of a metal", "method": {"name": "r²SCAN", "program": "dft", "known_error": "In our tests on 21 metals, its reflectance near 633 nm missed the measured one by 4 percentage points in the median, but by 19 to 28 in copper, TiN and AuAl₂, and in an earlier test by 38 in VN."}, "notes": ["The spectrum is that of independent particles, without local fields or spin–orbit coupling. The free electrons' damping isn't calculated, but taken as 0.1 eV. The transitions between bands are smeared by 0.1 eV, and their lifetimes, which would smooth peaks and dips, are left out.", "A reflectance is a flat surface's at normal incidence, and the colour is that of its mirror reflection in daylight. They and ε are means over polarisations. The film is free-standing and has that mean ε, and the sunlight is AM1.5G. The sphere is far smaller than the wavelength, and a value for a range is a mean over photon energy. The dip is the lowest clear local minimum from 390 to 750 nm, and its place is only rough.", "r²SCAN puts the filled d bands of Ag too high, so any transitions from them begin too low, in a true metal by some tenths of an eV.", "The lowest plasmon is taken as the first energy at which ε₁ rises through zero with an ε₂ under 2, or under 5 if that zero is sharp. The strongest peak of energy loss can lie far higher."], "values": {"unscreened_plasma_energy_of_free_electrons_eV": 4.94, "least_unscreened_plasma_energy_over_polarisations_eV": 3.94, "polarisation_of_plasmon_and_onset": "along a", "lowest_plasmon_eV": 6.54, "interband_onset_eV": null, "reflectance_percent": {"450 nm": 37, "550 nm": 52, "633 nm": 59, "650 nm": 60}, "permittivity_at_633_nm": {"ε1": -4.5, "ε2": 8.1}, "dip_in_reflectance": {"wavelength_nm": 420, "reflectance_percent": 36}, "interband_ε2": {"0.5 eV": 48, "0.75 eV": 23, "1 eV": 16, "1.25 eV": 13, "1.5 eV": 11, "2 eV": 7.8, "3 eV": 6.9, "5 eV": 3.7}, "plasmonic_quality_−ε1/ε2_at_633_nm": 0.56, "colour_CIELAB": {"L*": 77, "a*": 3, "b*": 16, "C*": 17}, "sunlight_absorbed_by_an_opaque_piece_percent": 40, "daylight_through_a_10_nm_film_percent": 49, "width_of_hyperbolic_range_eV": 0.0, "absorption_of_a_small_sphere_in_water_um2_per_um3": {"400 to 700 nm": 32, "700 to 1350 nm": 6.8}, "mean_interband_ε2_from_800_to_2500_nm": 20}, "structure": {"cell": {"a": 4.52, "b": 10.632, "c": 5.79}, "sites": [["Sr", "4c", 0, 0.3001, 0.25], ["Pd", "4c", 0, 0.5826, 0.25], ["Ag", "4a", 0, 0, 0]], "relaxed_in": "r²SCAN", "starting_structure": "a calculated one from the Alexandria database"}, "ground_state": {"method": "r²SCAN", "program": "dft", "energy_above_hull_meV_per_atom": 36, "magnetic_order": "none"}, "notes_on_the_results": {"notes": ["The free electrons' plasma energy is 4.94 eV (5.8 along a, 3.9 along b and 4.9 along c). The plasmon is given for light polarised along a, where the crystal conducts best. With the transitions between bands, the lowest plasmon lies at 6.54 eV, where that polarisation's ε₁ rises through zero and ε₂, with the free electrons' part, is 1.6. By axis, the lowest plasmons are: 6.54 eV along a, none under 8 eV (a zero at 1.13 eV is too damped) along b and 6.66 eV along c.", "Up to 8 eV, the mean ε₂ of the transitions between bands has a local peak of 7.5 at 3.3 eV. For light polarised along a, the ε₂ of the transitions between bands is already over 1 at 0.3 eV, the lowest energy that is looked at, so no onset is given. A clear window, in which it stays under 1 just above the plasmon, is looked for only where the plasmon lies under 5 eV.", "At 633 nm, by axis, ε is −8.0 + 4.2i along a, 3.2 + 10i along b and −8.8 + 9.9i along c. Depending on the polarisation, it reflects 75% along a, 38% along b and 65% along c, a contrast of 37 points.", "The absorption of a small sphere of it in water has no strong, clear peak between 0.5 and 5 eV, but rises to 97 μm² per μm³ by 5 eV. The sphere's plasmon needs ε₁ near −3.5 and a small ε₂.", "From 2.39 eV to 4.37 eV, ε₁ is negative for one polarisation and positive for another, and that is the widest of several such stretches. But to count as hyperbolic it has to be larger in size than ε₂ in both, and no such range is 0.05 eV wide. Within that stretch it comes nearest at 3.32 eV, where ε is −1.9 + 6.6i along a, 2.2 + 7.4i along b and −1.3 + 8.9i along c."]}, "run_times": {"this_property": ["r²SCAN single point with independent-particle optics (6 atoms, 400 k-points, 100-point k-mesh for the optics, 108 bands, k·p interpolation between the k-points): 68 s on 4 vCPUs (AMD EPYC)."]}}